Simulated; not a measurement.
{"material": "amorphous Ag₂₅Sb₁₄Ge₉Te₅₂", "nominal_atomic_percent": {"Ag": 25.0, "Ge": 9.0, "Sb": 14.0, "Te": 52.0}, "how_its_cells_were_made": "The learned potential PET-MAD-S 1.6 cooled 6 melts of about 100 atoms (starting temperature 1100 K) at 8.4 to 8.9 K/ps, under 1 GPa and with its pressure corrected to DFT's, to 45% of their starting temperature, and then to 300 K in a few ps. VASP, in r²SCAN+rVV10 without spin, then relaxed each glass's atoms and volume at 0 K. The melts were cooled under a load, which was chosen to bring six trial glasses near their measured densities. So fast a quench leaves more disorder than a real glass has, and the composition may really crystallise or unmix.", "cell": "Number 3 of 6. One cell's values scatter about the glass's.", "atoms_in_the_cell": {"Ag": 24, "Ge": 9, "Sb": 14, "Te": 51}, "structure": {"method": "A learned potential's quench, last relaxed in r²SCAN+rVV10 by our DFT code.", "cubic_cell_side_angstrom": 14.297, "positions_angstrom": {"Ag": [[11.41, 11.09, 4.05], [5.42, 8.19, 10.83], [4.03, 5.46, 0.29], [12.91, 2.15, 10.94], [7.44, 12.72, 0.84], [7.97, 11.91, 12.49], [11.77, 3.14, 6.47], [2.37, 13.17, 1.95], [9.11, 3.57, 8.21], [9.37, 4.05, 5.36], [11.69, 4.4, 9.27], [2.98, 2.36, 9.24], [13.91, 13.19, 8.24], [6.91, 4.19, 4.07], [9.74, 1.7, 0.49], [9.11, 13.3, 6.68], [1.32, 5.08, 5.88], [6.07, 12.32, 3.4], [13.1, 6.2, 6.01], [7.15, 1.98, 9.9], [0.54, 10.29, 6.57], [7.36, 1.27, 7.08], [7.89, 6.28, 8.26], [11.62, 0.29, 6.94]], "Ge": [[2.73, 5.36, 12.37], [2.55, 13.61, 6.11], [10.63, 7.43, 2.66], [14.1, 9.79, 2.97], [5.46, 12.45, 8.87], [6.17, 4.04, 10.97], [11.64, 5.08, 2.49], [0.52, 6.98, 0.77], [12.71, 4.29, 0.28]], "Sb": [[1.1, 1.59, 5.69], [2.86, 9.85, 14.2], [9.57, 4.21, 12.63], [5.11, 7.37, 5.78], [14.13, 10.7, 11.52], [4.84, 1.99, 4.23], [9.54, 10.99, 9.3], [2.46, 13.55, 12.19], [11.21, 9.22, 12.37], [13.36, 0.46, 2.13], [8.88, 9.17, 6.31], [1.64, 7.54, 9.13], [6.35, 8.01, 2.34], [5.41, 1.03, 13.97]], "Te": [[14.18, 12.49, 0.66], [13.59, 1.81, 8.16], [10.47, 8.24, 9.85], [5.87, 10.92, 11.1], [2.22, 7.74, 6.32], [9.66, 1.27, 5.12], [8.5, 8.89, 13.33], [4.24, 5.79, 10.14], [4.54, 11.95, 0.86], [4.83, 5.6, 2.95], [14.28, 5.29, 8.57], [2.41, 1.47, 2.88], [2.74, 10.58, 11.26], [11.35, 11.49, 1.12], [12.07, 5.62, 12.35], [10.54, 14.21, 2.58], [4.43, 0.3, 10.4], [1.01, 7.47, 12.5], [1.93, 1.82, 13.52], [4.94, 8.02, 13.76], [7.87, 13.68, 9.11], [13.68, 9.31, 9.04], [12.85, 8.86, 5.18], [4.84, 9.7, 4.16], [2.01, 8.15, 2.53], [6.66, 3.94, 6.89], [6.05, 3.79, 13.66], [1.56, 11.86, 4.33], [3.2, 3.21, 6.63], [8.0, 0.37, 13.07], [11.56, 11.79, 7.53], [10.5, 5.91, 7.06], [8.11, 7.1, 4.55], [12.65, 8.5, 1.02], [8.63, 10.34, 1.5], [8.64, 11.46, 4.67], [13.3, 3.96, 4.21], [7.93, 6.03, 11.09], [14.1, 13.52, 11.07], [10.65, 11.96, 11.73], [10.11, 2.34, 10.47], [2.14, 11.98, 8.06], [5.18, 13.87, 5.73], [8.87, 6.36, 0.74], [1.28, 3.35, 11.18], [9.26, 3.86, 2.33], [6.48, 8.74, 7.93], [13.38, 13.15, 4.67], [12.35, 1.83, 13.75], [1.01, 4.4, 0.87], [6.65, 0.81, 2.25]]}}, "density": {"method": "The volume that VASP's r²SCAN+rVV10 gave after the learned potential's quench.", "known_error": "It was about 4% under the measured density in 32 chalcogenide glasses and films.", "g_per_cm3": 6.51}, "thermal_conductivity": {"method": "Calculated by the harmonic theory of Allen and Feldman, in r²SCAN+rVV10 without spin, by our plane-wave PAW DFT code. That relaxed the cell's atoms again at its volume, to 0.003 eV/Å, and found its force constants by perturbation theory, at 420 eV and Γ. They were interpolated to 4×4×4 wavevectors. The long-ranged forces of the Born charges are left out in this cell, where the filled and empty levels at that k-point, which may be a defect's, lie within 0.5 eV, and the levels there are smeared by 0.05 eV. A mode's diffusivity sums its couplings to the others by the heat flux, and we gave that sum's delta function a Gaussian's standard deviation of 0.29 meV, which is four spacings of the lower half of the modes. The modes have Bose–Einstein statistics, and the structure is frozen at every temperature. Anharmonicity, the long free paths of sound waves, any electrons' heat and a film's interfaces are left out.", "known_error": "It usually reads low, and it failed its check on changes. For about 35 chalcogenide glasses and films at room temperature, it gave a median of about 0.75 of the measured value, and 0.6 to 1.15 for eight in ten. Most bulk selenides read about 0.7, as did Ge₂Sb₂Te₅, the best-measured film, while one laboratory's films and two Te-rich glasses mostly read high. It followed the changes among bulk Ge–Ga–Se glasses, but among like tellurides it did worse than assuming none. Other temperatures are unchecked, and many such glasses soften or crystallise below 600 K.", "at_300_k_w_per_m_k": 0.172, "along_x_y_and_z_at_300_k_w_per_m_k": [0.178, 0.167, 0.17], "by_temperature_w_per_m_k": {"100 K": 0.161, "150 K": 0.167, "200 K": 0.17, "250 K": 0.171, "300 K": 0.172, "400 K": 0.172, "500 K": 0.173, "600 K": 0.173}}, "run_times": ["r²SCAN+rVV10 relaxation, perturbation theory and Allen–Feldman sums in our DFT code (98 atoms): 3,476 s on 16 vCPUs (AMD EPYC)."]}